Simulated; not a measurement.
{"formula": "Sr3Fe2O4Cl2", "space_group": "I4/mmm", "property": "Bader charges", "method": {"name": "r²SCAN+U (U = 2.5 eV on Fe), with Bader's analysis of the density", "program": "our DFT code", "known_error": "In our tests on over 100 crystals, our DFT code's and VASP's mean charges of an element differed by 0.01 e in the median, and by about 0.3 e at most, in perchlorates, where our DFT code's match a calculation with all the electrons."}, "notes": ["A Bader charge is not an oxidation state: in a salt it's usually smaller, and in an alloy it also counts how the atoms share the space.", "Our own script averages the atoms' charges, and gives any maximum of the density on a bond between two like atoms of a non-metal or metalloid to those atoms.", "The remaining notes are on the crystal's structure and ground state.", "In our tests on oxides, the gap in r²SCAN with a U missed measured ones by 0.5 eV on average, and was about as often too wide as too narrow.", "r²SCAN+U can choose the wrong magnetic order, or give one to a crystal that really has none."], "caution": "The crystal's structure or ground state is in some doubt; see the notes after the results.", "structure": {"cell": {"a": 4.023, "c": 22.652}, "sites": [["Sr", "2a", 0, 0, 0], ["Sr", "4e", 0, 0, 0.1516], ["Fe", "4e", 0, 0, 0.4265], ["O", "8g", 0, 0.5, 0.0774], ["Cl", "4e", 0, 0, 0.2955]], "relaxed_in": "r²SCAN+U (U = 2.5 eV on Fe)", "starting_structure": "a calculated one from the Materials Project"}, "values": {"mean_charges_e": {"Sr": 1.59, "Fe": 1.29, "O": -1.42, "Cl": -0.83}, "mean_basin_volumes_Å3": {"Sr": 16.6, "Fe": 11.5, "O": 13.5, "Cl": 28.3}}, "ground_state": {"method": "r²SCAN+U", "program": "our DFT code", "energy_above_hull_meV_per_atom": 41, "magnetic_order": "antiferromagnetic"}, "notes_on_the_results": {"notes": ["The remaining notes are on the crystal's structure and ground state.", "The lowest calculated mixture of competing phases rests on the fitted energy of Fe, with which that metal's compounds are usually off by 0.1 eV for each of its atoms, and seldom by over 0.3. Alloys and other metal-rich compounds of Fe are left out in r²SCAN+U, and one of them might lower the mixture."]}, "run_times": {"this_property": ["Our DFT code, r²SCAN+U single point with Bader charges (22 atoms, 100 k-points, spin-polarised): 44 s on 16 vCPUs (AMD EPYC)."]}}